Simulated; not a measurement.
{"formula": "Cu6TaVS8", "space_group": "P-4m2", "property": "elastic stiffness", "method": {"name": "r²SCAN, from the stresses under strains of about 1% with the atoms relaxed, at 0 K", "program": "dft", "known_error": "In our tests of r²SCAN on semiconductors and insulators without moments, the bulk modulus was typically 6% from the measured one (167 crystals), and the shear modulus 4%, mostly too high (57)."}, "notes": ["The constants are the independent ones, in Voigt's notation, with x along a and y in the plane of a and b.", "The first three moduli are a polycrystal's, as Hill's means of Reuss's and Voigt's bounds, and they give the sound speeds and the Debye temperature. The hydrostatic bulk modulus is a single crystal's, in the limit of zero pressure. The minimum conductivity is Cahill's estimate of what vibrations alone would carry in the same solid fully disordered, at high temperature, and isn't the crystal's.", "An elastically stable crystal can still have unstable vibrations.", "The values leave out spin–orbit coupling.", "The remaining notes are on the crystal's structure and ground state.", "r²SCAN puts Cu's and Ag's filled d levels too high, so such a compound's gap is typically 0.6 to 1.1 eV too narrow, and can close."], "values": {"bulk_modulus_GPa": 44.4, "shear_modulus_GPa": 27.4, "young_modulus_GPa": 68.2, "poisson_ratio": 0.24, "elastically_stable": true, "elastic_constants_GPa": {"C11": 78.9, "C12": 37.1, "C13": 17.1, "C33": 99.1, "C44": 20.8, "C66": 40.9}, "density_g_per_cm3": 4.5, "hydrostatic_bulk_modulus_GPa": 44.4, "bulk_modulus_bounds_GPa": [44.4, 44.4], "shear_modulus_bounds_GPa": [25.9, 28.9], "universal_anisotropy_index": 0.57, "bulk_over_shear_modulus": 1.62, "young_moduli_along_x_y_z_GPa": [60.6, 60.6, 94.1], "linear_compressibilities_along_x_y_z_per_TPa": [7.52, 7.52, 7.5], "longitudinal_sound_speed_km_per_s": 4.24, "transverse_sound_speed_km_per_s": 2.47, "mean_sound_speed_km_per_s": 2.74, "debye_temperature_K": 300, "minimum_lattice_thermal_conductivity_W_per_m_K": 0.69}, "structure": {"cell": {"a": 7.685, "c": 5.438}, "sites": [["Cu", "1a", 0, 0, 0], ["Cu", "1b", 0.5, 0.5, 0], ["Cu", "4i", 0.2461, 0.2461, 0.5], ["Ta", "1c", 0.5, 0.5, 0.5], ["V", "1d", 0, 0, 0.5], ["S", "4j", 0.2336, 0, 0.2647], ["S", "4k", 0.2546, 0.5, 0.2562]], "relaxed_in": "r²SCAN", "starting_structure": "a calculated one from the Materials Project"}, "ground_state": {"method": "r²SCAN", "program": "dft", "energy_above_hull_meV_per_atom": 0, "magnetic_order": "none"}, "run_times": {"this_property": ["r²SCAN relaxation in a fixed cell for the elastic constants, 4 runs (16 atoms, 54 k-points): from 15 s (3 steps) to 29 s (5 steps) on 16 vCPUs (AMD EPYC), summing to 88 s.", "r²SCAN relaxation in a fixed cell for the elastic constants (16 atoms, 54 k-points, 2 steps): 30 s on 4 vCPUs (AMD EPYC).", "Together these used 25 vCPU-minutes."]}}